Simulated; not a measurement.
{"formula": "NbMnRuSi", "space_group": "F-43m", "property": "band gap", "method": {"name": "HSE06, without phonons or spin–orbit coupling, but for the values that name the coupling", "program": "dft", "known_error": "In our tests on eight compounds of Cr, Fe, Co or Ni without moments, HSE06's gap was always wider than the measured one, by 0.5 to 2.3 eV, about as much as it lay above plain r²SCAN's."}, "notes": ["In our tests on eight semiconductors of Ru or Ir, HSE06's gaps were 0.3 eV wider than measured on average, and r²SCAN's were the nearer in six.", "The change that spin–orbit coupling makes to the gap is from HSE06 made self-consistent with it."], "structure": {"cell": {"a": 5.969}, "sites": [["Nb", "4a", 0, 0, 0], ["Mn", "4c", 0.25, 0.25, 0.25], ["Ru", "4d", 0.75, 0.75, 0.75], ["Si", "4b", 0.5, 0.5, 0.5]], "relaxed_in": "r²SCAN", "starting_structure": "a calculated one from the Open Quantum Materials Database"}, "values": {"band_gap_eV": 0.34, "gap_type": "indirect", "valence_top_at": "Γ", "conduction_bottom_at": "X", "least_direct_gap_eV": 0.87, "least_direct_gap_at": "X", "band_gap_with_spin_orbit_eV": 0.3, "least_direct_gap_with_spin_orbit_eV": 0.81}, "ground_state": {"method": "r²SCAN", "program": "dft", "energy_above_hull_meV_per_atom": 129, "band_gap_eV": 0.0, "magnetic_order": "none"}, "run_times": {"this_property": ["HSE06 single point with band energies, 2 runs (4 atoms, 7×7×7 k-mesh): 11 s (bands at 1 k-point) and 14 s (bands at 3 k-points) on 16 vCPUs (AMD EPYC).", "r²SCAN+SOC single point with band energies (4 atoms, 8×8×8 k-mesh, with a search for the band edges over many further k-points): 9 s on 4 vCPUs (AMD EPYC).", "HSE06+SOC single point with band energies, 2 runs (4 atoms, 7×7×7 k-mesh): 1.8 min (bands at 3 k-points) and 2.5 min (bands at 2 k-points) on 16 vCPUs (AMD EPYC).", "Together these used 76 vCPU-minutes."]}}